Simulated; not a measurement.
{"formula": "La2Te", "space_group": "Cmcm", "property": "relaxed structure and formation energy", "method": {"name": "r²SCAN+rVV10", "program": "dft"}, "notes": ["A learned potential took the relaxation's first steps, and DFT finished it. No distortion of lower symmetry was looked for, except any that an order of spins or orbitals brings, so the crystal may be unstable against one.", "The values with spin–orbit coupling rest on a further run, with no atom moved. All the others leave it out.", "The hull is built from a list of measured and predicted phases of these elements, in the same method. Most of those were relaxed by a learned potential and then loosely by DFT, which in a few left the potential's cell as it was.", "The states at the Fermi level are averaged over about 0.1 eV.", "A label such as La1 counts that element's sites, in the structure's order.", "The formation energy is relative to double hcp La and trigonal Te."], "values": {"formation_energy_eV_per_atom": -1.202, "energy_above_hull_meV_per_atom": 34, "cohesive_energy_eV_per_atom": 4.86, "band_gap_eV": 0.0, "states_at_fermi_level_per_eV_per_atom": 0.87, "unenhanced_sommerfeld_coefficient_mJ_per_K2_per_mol_of_atoms": 2.06, "density_g_per_cm3": 6.77, "volume_Å3_per_atom": 33.15, "magnetic_order": "none", "formation_energy_with_spin_orbit_eV_per_atom": -1.198, "band_gap_with_spin_orbit_eV": 0.0, "states_at_fermi_level_with_spin_orbit_per_eV_per_atom": 0.87, "dimensions_of_bonding": 3, "is_polar": false, "nearest_neighbours_Å": {"La–Te": 3.23, "La–La": 3.24}, "neighbours": {"La1": "6 La (2 at 3.24 and 4 at 3.91 Å) and 4 Te at 3.33 Å", "La2": "4 Te (2 at 3.23 and 2 at 3.35 Å) and 10 La (4 at 3.91, 2 at 4.15 and 4 at 4.17 Å)", "Te": "8 La (2 at 3.23, 4 at 3.33 and 2 at 3.35 Å)"}, "lowest_mixture_of_other_formulas": [{"formula": "LaTe", "space_group": "Fm-3m", "share_of_atoms": 0.667, "formation_energy_eV_per_atom": -1.842, "structure_is_from": "the Materials Project"}, {"formula": "La", "share_of_atoms": 0.333}], "energy_above_that_mixture_meV_per_atom": 26}, "structure": {"cell": {"a": 4.149, "b": 14.818, "c": 6.47}, "sites": [["La", "4a", 0, 0, 0], ["La", "4c", 0, 0.3046, 0.25], ["Te", "4c", 0, 0.6378, 0.25]], "relaxed_in": "r²SCAN+rVV10", "before_relaxation": {"source": "a calculated one from the Alexandria database", "space_group": "Cmcm", "cell": {"a": 4.156, "b": 14.752, "c": 6.533}, "sites": [["La", "4a", 0, 0, 0], ["La", "4c", 0, 0.305, 0.25], ["Te", "4c", 0, 0.6372, 0.25]]}}, "notes_on_the_results": {"notes": ["Through its 4 Te, each La shares edges with 6 La, and corners with 16 La (La–Te–La 72 to 150°).", "The crystal lies 34 meV per atom above another structure of this formula, one from Alexandria in space group I4/mmm. That structure has a formation energy of −1.236 eV per atom and 31.7 Å³ per atom, and is listed with 6 atoms in its primitive cell. On its own mesh of k-points, that structure's gap is zero in r²SCAN+rVV10.", "No lower state came from starting with parallel or opposed spins. The relaxation ended with a net 0.10 μB in its cell of 6 atoms, which counts as only a trace, so the final run had no spin."], "on_the_method": {"known_error": "On compounds with a large volume per atom in our tests, it missed measured formation enthalpies by 0.06 eV per atom and volumes by 1.7% on average. Its competing phases and elements may have used any of our builds. Put on one zero, their energies agreed within 0.13 meV per atom in nine of ten, but about one magnetic run in fifty ended in another state."}}, "run_times": {"relaxation_and_ground_state": ["The learned potential PET-MAD, first guess at the structure, which DFT may not use (6 atoms): 9 s on 4 vCPUs (AMD EPYC).", "r²SCAN+rVV10 single point, 7 runs (6 atoms): from 10 s (240 k-points, light settings) to 23 s (240 k-points, spin-polarised, light settings) on 4 vCPUs, summing to 1.9 min.", "r²SCAN+rVV10 single point, 10 runs (spin-polarised, light settings): from 12 s (6 atoms, 240 k-points) to 33 s (12 atoms, 120 k-points) on 16 vCPUs, summing to 2.8 min.", "r²SCAN+rVV10 relaxation, 2 runs (6 atoms, 200 k-points, spin-polarised, 7 steps): 29 to 31 s each on 16 vCPUs (AMD EPYC).", "r²SCAN+rVV10 single point with band energies (6 atoms, 240 k-points, bands at 217 k-points): 10 s on 16 vCPUs (AMD EPYC).", "r²SCAN+rVV10 single point with density of states (6 atoms, 135 k-points, 1,080-point k-mesh for the density of states): 10 s on 16 vCPUs (AMD EPYC).", "r²SCAN+rVV10+SOC single point with density of states (6 atoms, 135 k-points, 1,080-point k-mesh for the density of states): 32 s on 16 vCPUs (Intel Xeon).", "Together these used 83 vCPU-minutes."]}}